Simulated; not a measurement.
{"formula": "TlDySe2", "space_group": "R-3m", "property": "point defect", "of": {"defect": "Tl on Se's site"}, "method": {"name": "r²SCAN+rVV10 supercell at one k-point, searched from several starting structures in PBEsol, corrected for its size, and set against HSE06's band edges", "program": "VASP 6.6.1, with our DFT code for the band edges and the permittivity, and pydefect 0.10.1 for the correction"}, "notes": ["Charges from +3 to −3 were calculated, in a supercell of 48 atoms whose images lie 11.5 Å apart. There, at one mean-value k-point, away from Γ, VASP relaxed 25 defect structures with PBEsol, and then, with r²SCAN+rVV10, the best at each charge that the defect held. A relaxation stops, often at its first step in the second functional, once it is predicted to gain under 4 meV more in the first or 8 meV in the second, and that gain is counted. One that runs out of steps may have up to 50 meV left. The size correction (after Kumagai and Oba) uses a static permittivity of 19 to 25 by axis.", "The remaining notes are on the crystal's structure and ground state.", "Dy is calculated as trivalent, with its 4f electrons held in the core, so their moment and levels are left out. Its PAW file is pslibrary's, regenerated with an added f projector that was set by agreement with VASP.", "The gap in r²SCAN+rVV10 is typically 20 to 30% too narrow, by our tests.", "The ground state's values with spin–orbit coupling are our DFT code's without it, plus the changes that VASP finds in r²SCAN, since our DFT code can't add it with our PAW files that hold 4f electrons in the core."], "caution": "Some of these results are doubtful; see the notes after them.", "structure": {"cell": {"a": 4.127, "c": 23.085}, "sites": [["Tl", "3a", 0, 0, 0], ["Dy", "3b", 0, 0, 0.5], ["Se", "6c", 0, 0, 0.2353]], "relaxed_in": "r²SCAN+rVV10", "starting_structure": "a calculated one from the Materials Project"}, "values": {"host_band_gap_eV": 1.7, "stable_charges": [3, 2, 1, 0, -1, -2, -3], "further_charges_may_be_stable": true, "transition_levels": [{"charges": "+3/+2", "above_valence_band_eV": 0.15, "below_conduction_band_eV": 1.55}, {"charges": "+2/+1", "above_valence_band_eV": 0.3, "below_conduction_band_eV": 1.4}, {"charges": "+1/0", "above_valence_band_eV": 0.46, "below_conduction_band_eV": 1.24}, {"charges": "0/-1", "above_valence_band_eV": 0.95, "below_conduction_band_eV": 0.75}, {"charges": "-1/-2", "above_valence_band_eV": 1.04, "below_conduction_band_eV": 0.66}, {"charges": "-2/-3", "above_valence_band_eV": 1.24, "below_conduction_band_eV": 0.46}], "formation_energy_with_fermi_level_at_valence_band_top_eV": {"+3": 1.71, "+2": 1.85, "+1": 2.15, "0": 2.61, "-1": 3.56, "-2": 4.6, "-3": 5.84}, "formation_energy_with_fermi_level_in_mid_gap_eV": 2.61, "growth_for_these_energies": {"favours_the_defect": "most", "chemical_potentials_from_elements_at_0_K_eV": {"Tl": 0.0, "Se": -1.87}, "in_equilibrium_with": ["elemental Tl", "solid Dy₂Se₃ from the Materials Project"]}, "opposite_growth": {"chemical_potentials_from_elements_at_0_K_eV": {"Tl": -0.83, "Se": 0.0}, "in_equilibrium_with": ["elemental Se", "solid Dy₈Se₁₅ (structure by analogy)"], "adds_to_formation_energy_eV": 2.7}, "unpaired_electrons": {"+3": 0, "+2": 1, "+1": 2, "0": 3, "-1": 2, "-2": 1, "-3": 0}, "capture_of_a_carrier": {"charge_before": -1, "captures": "hole", "zero_phonon_line_eV": 0.95, "relaxation_energy_eV": 0.3, "mean_phonon_energy_meV": 11, "huang_rhys_factor": 26.0, "classical_barrier_to_nonradiative_capture_eV": 0.36, "emission_peak_if_radiative_eV": 0.65, "emission_width_at_300_K_eV": 0.29}}, "ground_state": {"method": "r²SCAN+rVV10", "program": "our DFT code", "energy_above_hull_meV_per_atom": 0, "magnetic_order_without_4f_moments": "none"}, "notes_on_the_results": {"notes": ["Aligned by the mean electrostatic potential, HSE06's valence-band top lies 0.10 eV below r²SCAN+rVV10's, and its conduction-band bottom 0.16 eV above r²SCAN+rVV10's, whose gap is 1.44 eV with the supercell's settings. These values leave out spin–orbit coupling, which narrows the ground state's gap by 0.09 eV. The 4f electrons of Dy are held in the core, so any band edge, level or trapping that they would bring is left out. Unless it is said below, a deep level stays put while those edges move, so its depth changes by that edge's shift.", "At a charge of −3, it has 3 Dy at 2.96 Å and 3 Tl at 2.98 Å, where Se had 3 Dy at 2.86 Å and 3 Tl at 3.29 Å. At a charge of −2, with one unpaired electron and 66% of the atoms' spin on two Tl and one Dy, it has 3 Dy at 2.97 to 3.05 Å and 3 Tl at 2.98 to 3.02 Å, where Se had 3 Dy at 2.86 Å and 3 Tl at 3.29 Å, and lies 0.3 Å off the site. At a charge of −1, with two unpaired electrons and 41% of the atoms' spin on one Tl and one Dy, it has 3 Tl at 3.05 Å and 3 Dy at 3.11 Å, where Se had 3 Dy at 2.86 Å and 3 Tl at 3.29 Å, and lies 0.3 Å off the site. At a charge of 0, with three unpaired electrons, it has 3 Tl at 3.12 Å and 3 Dy at 3.19 Å, where Se had 3 Dy at 2.86 Å and 3 Tl at 3.29 Å, and lies 0.3 Å off the site. At a charge of +1, with two unpaired electrons and 54% of the atoms' spin on one Tl and two Dy, it has 3 Tl at 3.13 to 3.21 Å and 3 Dy at 3.28 to 3.44 Å, where Se had 3 Dy at 2.86 Å and 3 Tl at 3.29 Å, and lies 0.4 Å off the site.", "At a charge of −1 the defect can capture a hole from the valence-band top, which frees 0.95 eV. The atoms then move, by 5.5 amu^½ Å in mass-weighted distance, and give 0.30 eV to phonons, so the emission peaks at 0.65 eV. Of that relaxation, 0.14 eV is the correction for the cell's size, mostly for the ions' polarisation beyond it. The motion and its forces are only those within the cell. By the forces that set off that motion, the phonons' mean energy is 11 meV, and so the Huang–Rhys factor is 26. That makes the band 0.14 eV wide at half its height in the cold, and 0.29 eV at 300 K. The two states' parabolas cross 0.36 eV up, which is the classical barrier to capture without light. Any error in HSE06's gap passes into these energies. Stiff modes rule the phonons' mean energy, so the Huang–Rhys factor is a lower bound. In our tests in GaN, this method's emission peaks were 0.15 to 0.9 eV too low.", "That near the valence-band top, and at so high a charge, (+3/+2) and (+2/+1) may not lie in the gap at all, given the error of the correction for the cell's size.", "The charges +2, +1, −1 and −2 are stable by 0.10 eV at most, which is within this method's error, so they may not all be stable. Its structure at a charge of +3 and +2 isn't described here, and may differ by bonds that are broken or made. No charge more positive than +3 was calculated, though it may reach one, so a level may be missing, and the formation energy too high. Each charge's spin was chosen at a k-point that splits degenerate levels, and in PBEsol unless another came close there, so a higher one may be the true one. Only the nearest neighbours are listed, so longer bonds may be left out."], "on_the_method": {"known_error": "This sort of defect wasn't checked systematically, but donors' levels deeper than 0.1 eV were 0.4 eV from measured ones on average, and anion vacancies' 0.6 eV; formation energies were 0.5 eV off for Schottky and Frenkel pairs, nearly all in halides, and a like calculation of neutral oxygen vacancies was 0.8 eV off."}}, "run_times": {"this_property": ["Our DFT code, r²SCAN single point, 2 runs (4 atoms): 5 s (100 k-points) and 6 s (392 k-points) on 4 vCPUs (AMD EPYC).", "Our DFT code, r²SCAN single point with band energies, 4 runs (4 atoms): from 5 s (100 k-points, bands at 26 k-points) to 7 s (196 k-points, bands at 4 k-points) on 4 vCPUs, summing to 23 s.", "Our DFT code, HSE06 single point with band energies (4 atoms, 196 k-points, bands at 3 k-points): 51 s on 16 vCPUs (Intel Xeon).", "Our DFT code, r²SCAN DFPT Γ-point phonons, permittivity and Born charges with their ground state (4 atoms, 196 k-points, 256-point k-mesh for the field's response in a reduced basis, 2,376-point k-mesh for the sum of the electric susceptibility): 2.6 min on 16 vCPUs (Intel Xeon).", "pydefect, finite-size charge corrections, 34 runs: 2 to 3 s each on 4 vCPUs, summing to 74 s.", "Its runs, timed or not, include those on the perfect crystal, and any on an element, but not those behind its hull of competing phases."]}}